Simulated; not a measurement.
{"formula": "Mg(NH3)2Cl2", "space_group": "Imma", "property": "band gap", "method": {"name": "HSE06, without phonons or spin–orbit coupling, but for the values that name the coupling", "program": "dft"}, "caution": "The crystal's structure or ground state is in some doubt; see the notes after the results.", "values": {"band_gap_eV": 6.41, "gap_type": "direct", "valence_top_at": "Γ", "conduction_bottom_at": "Γ", "least_direct_gap_eV": 6.41, "band_gap_with_spin_orbit_eV": 6.4}, "structure": {"cell": {"a": 7.427, "b": 8.054, "c": 8.089}, "sites": [["Mg", "4e", 0, 0.25, 0.2452], ["N", "8h", 0, 0.0158, 0.7642], ["H", "8h", 0, 0.0728, 0.6518], ["H", "16j", 0.1083, 0.0618, 0.8267], ["Cl", "8i", 0.2423, 0.25, 0.4657]], "relaxed_in": "r²SCAN+rVV10", "starting_structure": "a calculated one from the Materials Project"}, "ground_state": {"method": "r²SCAN+rVV10", "program": "dft", "energy_above_hull_meV_per_atom": 0, "band_gap_eV": 5.53, "magnetic_order": "none"}, "notes_on_the_results": {"notes": ["The gap with spin–orbit coupling is HSE06's, less the 0.01 eV that the coupling takes from the gap in r²SCAN on this structure.", "The remaining notes are on the crystal's structure and ground state.", "Learned potentials relaxed some other structures of this formula and put them higher, and DFT didn't calculate them, so one may still be lower."], "on_the_method": {"known_error": "In our tests on 19 halides to which it gave over 6 eV, HSE06 was 2 eV narrower than the measured gap on average."}}, "run_times": {"this_property": ["HSE06 single point with band energies (22 atoms, 3×3×3 k-mesh, bands at 2 k-points): 14 s on 16 vCPUs (AMD EPYC).", "r²SCAN single point (22 atoms, 45 k-points): 7 s on 4 vCPUs (AMD EPYC).", "r²SCAN single point (22 atoms, 192 k-points): 6 s on 16 vCPUs (AMD EPYC).", "r²SCAN single point with band energies (22 atoms, 45 k-points, bands at 51 k-points): 7 s on 16 vCPUs (AMD EPYC).", "r²SCAN single point with band energies (22 atoms, 45 k-points, bands at 4 k-points): 7 s on 4 vCPUs (AMD EPYC).", "r²SCAN+SOC single point with band energies (22 atoms, 45 k-points, with a search for the band edges over many further k-points): 16 s on 16 vCPUs (AMD EPYC).", "Together these used 12 vCPU-minutes.", "Of these, the runs added for a study of the band edges with spin–orbit coupling (methods run: r²SCAN, r²SCAN+SOC) used 8.7 vCPU-minutes.", "A calculation may also rest on runs that weren't added for it."]}}